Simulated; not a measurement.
{"step": "Pt(CH3)2(cod)* + O* → Pt(CH3)2* + cyclo[CH(O)CH2CH2CHCHCH2CH2CH]*", "abbreviations": {"cod": "1,5-cyclooctadiene, C8H12"}, "face": "Pt(111)", "about": "Part of a network of reactions for the thermal atomic layer deposition of Pt on itself. The slab was cut from the crystal at rev-vdW-DF2's lattice (a = 3.954 Å), and is 6.8 Å thick, with its lowest 50% of atoms held. In rev-vdW-DF2's tests of this slab with Cl, CO and an adatom, a finer k-mesh than the energies' moved an energy of adsorption by up to 0.02 eV (1.5%), a wider cell (where the site was the same) by 0.03 eV (1.7%), and more held layers by 0.04 eV (2.7%), where the percentages are of those energies' mean size.", "method": "Plane-wave PAW DFT in our DFT code. rev-vdW-DF2 made the structures and vibrations, from starts that learned potentials proposed, and r²SCAN+rVV10, optB88-vdW and RPBE are single points on those structures. optB88-vdW is close kin to rev-vdW-DF2, so their agreement shows little, and RPBE has no dispersion, so it binds large fragments too weakly. A star marks what is adsorbed. Each fragment is alone in its cell on a clean face, where a film that grows is crowded and rough. Energies are electronic, with no zero-point energy unless they say so. The slab is Pt100, with its lowest 50 atoms held, in a cell of 1.69 nm² by 27.5 Å, with a dipole correction. Its k-mesh is 2×2 shifted for structures and 2×2 shifted for energies, which are extrapolated from a Gaussian smearing of 0.2 eV. Each energy had a search for lower electronic states. rev-vdW-DF2's also tested for a magnet, and the other methods have spin only where it found one. Wavenumbers are with the slab held still, so by the reduced mass the stretch of a bond to one of its atoms is too low, by up to about half where that atom is much the lighter. Reactants and products are each at their lowest found, and apart, from runs that aren't among those timed here. For a metal complex that any cycle doses, a whole silane, H2, O2, O3 and N2O, that is only among the forms in which it lands from the gas. Atoms count as bonded within 1.22 times the sum of their covalent radii plus 0.1 Å, and hollows of different stacking aren't told apart.", "search": "The learned potential PET-MAD began 64 scans, and refined the lowest. Another learned potential climbed from 32 copies of the lowest tops. DFT tried 4 of the lowest paths, and a lower one may exist. Moves between sites and conformers are taken to be faster than the step. One calculator jumped between all these structures, which is the likely cause of any warning on its trajectory's energy.", "known_errors": ["Against 15 barriers of small molecules on Ru, Rh, Ir and NiAl, derived from measurements (three are those of functionals that match molecular beams, one of them RPBE), the mean absolute error was 0.41 eV (46% of the mean size) in rev-vdW-DF2, 0.50 (55%) in r²SCAN+rVV10, 0.35 (39%) in optB88-vdW and 0.16 (18%) in RPBE. On average rev-vdW-DF2 put the 7 from the gas 0.56 eV (77%) too low, the 5 splittings on the surface 0.29 eV (31%) too low and the 3 recombinations 0.28 eV (22%) too high. In rev-vdW-DF2, 29 differences between them of over 0.2 eV (0.87 on average) were 58% off, and 86% had the right sign. So rev-vdW-DF2 missed our pass mark (0.2 eV and 25%, with differences under 50% off and 85% right in sign). RPBE met it. Trends between faces are barely tested. No measured case had a halogen, a precursor or a large ligand, or was on Mo or a silicide.", "In all 26 whole reactions that were checked against tabulated enthalpies (of metal halides, carbonyls and RuO₄), all four methods put the way from the gaseous precursor to the film too far uphill, by a mean 1.6 to 1.9 eV a molecule (47% to 57% of the mean size). Their spread doesn't show this error, and how it's shared among the steps is unknown.", "A random 162 steps were searched again on PET-MAD alone, about three times as hard and from another seed. In rev-vdW-DF2 its top was over 0.1 eV lower (about 14% of a typical barrier) in 24, and that much higher in 11. Only 10 of the lower ones were converged saddles that lead to the products, and those were at most 0.5 eV lower.", "As a test of the program alone, VASP made r²SCAN+rVV10 single points on the same structures for 1099 steps of smaller fragments without spin. Its barriers differed from our DFT code's by a mean 0.004 eV (0.6% of their mean size), and by at most 0.03."], "outcome": "On the lowest proposed path DFT couldn't converge this step's saddle, so the barrier is only an estimate, which may be too high or too low. The top is no stationary point: DFT relaxed it with its reacting coordinates held where PET-MAD's path was highest, and with springs on any other bond within the adsorbate that was about to part. Its distances from the slab were held too, as a first relaxation slid away from that point or was otherwise unsound. ", "reaction_energy_eV": {"rev-vdW-DF2": -0.25, "r²SCAN+rVV10": -0.24, "optB88-vdW": -0.19, "RPBE": -0.43, "range": "0.24 eV, 86% of their mean size (0.06 eV without RPBE)", "signs": "agree"}, "in_rev-vdW-DF2": {"apart": {"Pt(CH3)2(cod)*": "Pt to 3 Pt; C to 1 Pt (×2)", "O*": "O to 3 Pt", "Pt(CH3)2*": "Pt to 3 Pt", "cyclo[CH(O)CH2CH2CHCHCH2CH2CH]*": "O to 1 Pt; C to 1 Pt (×3)"}, "at_the_top": {"bonds_to_the_slab_Å": {"Pt1–Pt(s)": [2.56, 2.57, 2.79], "C12–Pt(s)": [2.13], "O30–Pt(s)": [2.05, 2.08, 2.09]}, "own_bonds_Å": {"Pt1–C2": 2.04, "Pt1–C6": 2.02, "C10–C12": 1.43, "C12–C14": 1.52, "C14–C17": 1.53, "C17–C20": 1.5, "C20–C22": 1.34, "C22–C24": 1.51, "C10–C27": 1.49, "C24–C27": 1.56}, "bader_charge_e": -0.3, "bader_charges_e": {"Pt1": 0.2, "C2": -0.11, "C6": -0.1, "C10": 0.0, "C12": -0.06, "C14": 0.04, "C17": 0.02, "C20": -0.04, "C22": -0.04, "C24": 0.04, "C27": 0.04, "O30": -0.72}, "work_function_eV": {"clean": 5.94, "with_it": 4.94}, "d_band_centre_of_the_bonded_atoms_when_clean_eV": -2.17, "largest_move_of_a_slab_atom_Å": 0.28}}, "notes": ["Whatever has over nine atoms other than H is in a wider cell than the rest. Each energy is taken against its own cell's clean slab."], "run_times": ["a search for a fragment's poses with the learned potential PET-MAD (129 atoms): 2,549 s on 16 vCPUs (AMD EPYC).", "a search for a step's saddles with the learned potential PET-MAD (130 atoms): 5,533 s on 16 vCPUs (AMD EPYC).", "rev-vdW-DF2 search for a saddle and its ends in our DFT code, with the learned potential PET-MAD choosing the steps (130 atoms): 18,980 s on 16 vCPUs (Intel Xeon).", "rev-vdW-DF2 relaxation of a slab in our DFT code (100 atoms): 124 s on 16 vCPUs (Intel Xeon).", "rev-vdW-DF2 single point on a slab in our DFT code, with a search for lower electronic states, 3 runs (100 to 130 atoms): 143 to 1,096 s each on 16 vCPUs (AMD EPYC, Intel Xeon).", "r²SCAN+rVV10 single point on a slab in our DFT code, with a search for lower electronic states, 2 runs (100 to 130 atoms): 306 to 560 s each on 16 vCPUs (AMD EPYC).", "optB88-vdW single point on a slab in our DFT code, with a search for lower electronic states, 2 runs (100 to 130 atoms): 60 to 143 s each on 16 vCPUs (AMD EPYC).", "RPBE single point on a slab in our DFT code, with a search for lower electronic states, 2 runs (100 to 130 atoms): 65 to 179 s each on 16 vCPUs (AMD EPYC, Intel Xeon).", "searches for saddles and their ends with a learned potential, and not DFT (130 atoms): 46 s on one shared H100.", "rev-vdW-DF2 relaxation of a held top in our DFT code, with the learned potential PET-MAD choosing the steps (130 atoms): 228 s on 16 vCPUs (AMD EPYC).", "rev-vdW-DF2 force constants of an adsorbate by finite differences in our DFT code, 5 runs (130 atoms): 1,430 to 3,335 s each on 16 vCPUs (AMD EPYC, Intel Xeon)."]}